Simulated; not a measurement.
{"formula": "Zn2SiTe4", "space_group": "P-42m", "property": "effective masses", "method": {"name": "r²SCAN+rVV10 without spin–orbit coupling or phonons, as the bare bands' conductivity masses, averaged over each edge's carriers at 300 K", "program": "The DFT code and BoltzTraP2 26.3.1", "known_error": "Our tests don't cover masses that fail their checks, or that are from a gap under 0.1 eV."}, "notes": ["Carrier masses, by BoltzTraP2 on the DFT code's bands in r²SCAN+rVV10 without spin–orbit coupling, whose gap is 0.08 eV. They are averaged over the carriers in all of a band edge's valleys at 300 K, with one relaxation time. The figures in these notes are only a guide, and aren't given as values."], "caution": "Some of these results are doubtful; see the notes after them.", "structure": {"cell": {"a": 6.43, "c": 5.267}, "sites": [["Zn", "2e", 0.5, 0, 0], ["Si", "1a", 0, 0, 0], ["Te", "4n", 0.2324, 0.2324, 0.2662]], "relaxed_in": "r²SCAN+rVV10", "starting_structure": "a calculated one from the Alexandria database"}, "values": {"electron_mass_mₑ": null, "hole_mass_mₑ": null}, "ground_state": {"method": "r²SCAN+rVV10", "program": "dft", "energy_above_hull_meV_per_atom": 123, "magnetic_order": "none"}, "notes_on_the_results": {"notes": ["Electrons, whose edge lies at Γ: 0.43 mₑ in the ab plane and 0.23 along c, with a harmonic mean of 0.33. Their density-of-states mass, with all bands and valleys, is 0.30 mₑ. At the edge's own wavevector, the next band lies 1.95 eV higher. Among the states within 0.1 eV of the edge, that vertical distance falls to about 1.83 eV.", "Holes, whose edge lies at Γ: 0.73 mₑ in the ab plane and 0.16 along c, with a harmonic mean of 0.34. Their density-of-states mass, with all bands and valleys, is 0.39 mₑ. At the edge's own wavevector, the next band lies 0.61 eV lower. Among the states within 0.1 eV of the edge, that vertical distance falls to about 0.52 eV.", "With a gap under 0.1 eV the masses are unsure, since a slight error in the levels could close it, or change a light mass greatly.", "The remaining notes are on the crystal's structure and ground state.", "In r²SCAN+rVV10, a gap as narrow as this crystal's is often half the real one, or less."]}, "run_times": {"this_property": ["r²SCAN+rVV10 single point with band energies, 2 runs (7 atoms, 200 k-points): 18 s (bands at 64 k-points) and 20 s (bands at 36 k-points) on 4 vCPUs.", "r²SCAN+rVV10 single point with band energies, 4 runs (7 atoms, 200 k-points): from 9 s (bands at 115 k-points) to 15 s (bands at 131 k-points) on 16 vCPUs, summing to 48 s.", "BoltzTraP2, band interpolation and Boltzmann transport (7 atoms, 3 bands, 318 irreducible k-points): 11 s on 4 vCPUs (AMD EPYC).", "Together these used 16 vCPU-minutes."]}}